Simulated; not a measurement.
{"title": "A matched pair for the selective deposition of Ru: RuO₄, with HexSH as the inhibitor, on Cu(111) and on SiOCH", "precursor": "RuO₄ [ruthenium tetroxide]", "inhibitor": "HexSH [hexanethiol]", "co-reactant": "H₂ [hydrogen]", "series": ["Selective deposition: RuO₄ [ruthenium tetroxide], after each inhibitor, on two surfaces. The first is bare Cu(111), and the second is methylated amorphous SiO₂ (a model of SiOCH), with 2.8 Si–CH₃ and 1.4 OH per nm²"], "method": "Plane-wave PAW DFT, on periodic slabs. Learned potentials quenched any glass and proposed the poses and paths, and r²SCAN+rVV10 refined the lowest, so it gives the structures, bond lengths and charges. The other functionals' energies are single points on those structures, with hybrids only where the slab has a gap. A lower pose or path may exist, and only a few sorts of first reaction were searched. On a layer those were up to three sorts at what is left of the surface, and one attack on the inhibitor.", "known_errors": "Such calculations failed our test of whether they predict a measured selectivity. A kinetic rule, which we fixed beforehand, turned their energies into a call of growth on one surface, on the other, or with no selectivity. It was right for 22 of 50 published cases (44%), where always saying “no selectivity” is right for 25. Of the 25 selective cases it got 6 and had 3 backwards, and it called 9 of the other 25 selective. Where all the functionals agreed it was right for 19 of 38. On 24 further cases it got 11, as does that same guess. This tests the slabs, the energies and that rule together, and says nothing of any one energy's accuracy. The simpler comparisons of rates that are given here weren't tested themselves, and neither they nor the methods' agreement should be read as a forecast of whether or where a film grows. Each surface is one small, ideal patch, which is taken to stay as it is. A rate is that of the most reactive site that was found, however scarce, so a face with few such sites can seem as reactive as one with many. Steps, grain boundaries, dirt, later reactions, the precursor's decomposition in the gas and the growth of nuclei are left out, so a ratio of first steps' rates isn't a film's selectivity. This method's transition states missed our check against measurements: r²SCAN+rVV10 put 18 of 19, mostly of small molecules on silicon and metals, lower against the gas than experiments do, and was off by 0.38 eV on average (76% of their mean size, or 3.7 decades in a rate at 250 °C), and rev-vdW-DF2 by 0.30 eV (59%). A second check judged r²SCAN+rVV10's mean errors by pass marks that we fixed beforehand. Its measurements are mostly of small molecules, and its desorptions mostly of weakly bound ones, near 200 K. The 55 free-energy barriers to desorption from metals were 22% off, mostly too high, which passes, but is no better than guessing one value for all (rev-vdW-DF2 was 30% off, mostly too low, and misses). Without Au and Ag r²SCAN+rVV10's error is 32%, which would miss. The 31 on bare oxides and graphite were 18% off, which passes (rev-vdW-DF2 was 29% off, and misses). The 20 prefactors of desorption were 1.5 decades off, mostly too high, which only just passes, but is no better than guessing one value for all. The 16 free-energy barriers to a first reaction on metals were 26% off, mostly too low, which misses (rev-vdW-DF2 was 26% off, mostly too low, and misses). The 14 free-energy barriers to a layer's decomposition on metals were 51% off, mostly too high, which misses, and is no better than guessing one value for all (rev-vdW-DF2 was 50% off, and misses). The worst was four times too high, in a perfect layer that left its fragments no free site, and 3 more layers gave no value. The 10 chances that a precursor reacts at a collision were 4.2 decades off, too high in 8, which misses, and is no better than guessing one value for all (rev-vdW-DF2 was 4.0 decades off, too high in 8, and misses). About half of those references are our estimates from the dose that saturates a face, whereas the calculation is for its best site. The 12 chances that H₂ or CH₄ reacts at a collision with a metal were 1.6 decades off, too high in 12, which passes (rev-vdW-DF2 was 1.0 decades off, too high in 10, and passes). The 43 full layers' densities were 27% off, which misses. On metals the outcome was right for 42 of 43 molecules that react on heating, and 18 of 27 that leave whole, which misses. Another 5 of its slowest cases hadn't ended. No rate was checked for a precursor of Mo, Ru or Hf, on a native oxide, or for any precursor on a layer. The SiOCH slab may not be in its lowest form. ", "definitions": "Energies are electronic ones, in eV, with no zero-point term. A binding energy, a top and a reaction energy count from the surface and the molecule apart, and are negative where they lie lower. A reaction's top is its highest saddle, or what stands in for one, and its products may lie higher still. Its barrier is that top above the whole molecule's bound state, as it's given. No barrier was searched between that state and the gas or a path's start, so the desorption barrier is taken as the binding's size. A reaction's values are those of the site where its path was followed, and its product may lie lower at another. A table of the fastest reaction's rates takes each method's own fastest at each temperature. But on a layer each reaction's way in from the gas was followed too, and gives the top where it's the harder step. A layer's loss counts from the intact layer, with any co-reactant apart. It's that of one of the better-held molecules, so a weaker one may go sooner, and the last ones later. A method that has no value for it is given r²SCAN+rVV10's in the fates. Those and the uptakes are a freshly dosed layer's, before any co-reactant. A star marks what is bound to the surface, and ·H a molecule or ligand that has taken up a hydrogen.", "rates": {"about": "Rates are by transition-state theory, from each named method's energies on r²SCAN+rVV10's structures, with a value for each temperature. The spread is the range of the methods' logarithms. rev-vdW-DF2 and optB88-vdW are close kin, so their agreement shows little. Gases are ideal, with their translation, rigid rotation, symmetry number and spin. Calculated vibrations are r²SCAN+rVV10's harmonic ones, of the whole molecule and of the surface's light atoms that it engages. A small imaginary one counts as real, and any under 50 cm⁻¹ is raised to that. Estimated vibrations come from a rule of ours, which turns a gas's rigid motions into soft vibrations and is fitted to calculated ones, so their prefactors are only typical ones. On 919 calculated states, most of them outside that fit, it misses the free energy's thermal part by 12% on average (about 13-fold in a rate at 280 °C), and by far more with bulky ligands, so it's shifted to match a like calculated state where there is one. Every site is taken to cover 0.2 nm², to match the calculated one, to ignore its neighbours and to trap each molecule that strikes it while it's empty. Desorption follows from that by detailed balance. “At once” marks a constant over kT/h, about 10¹³ s⁻¹, where this theory fails and no spread is given. A reaction's rate is how fast an unreacted site is converted for good, if that were its only reaction. A product can fall back until its by-product leaves, or until a further step uses it up, which is assumed to take a second. Only the time that a site spends unreacted is counted, so a rate can exceed that step's. A layer's group that leaves as a molecule counts as lost only once it's in the gas. An H atom that splits off an arriving molecule on a metal is assumed not to return. The rate includes the wait for a molecule, so it can't exceed the collisions, and methods that all reach that limit may still differ on the barrier. Tunnelling, other conformers and a weakly bound molecule's free gliding are left out, so the spread isn't the whole error. These are single steps on an ideal face, and not rates of growth.", "celsius": [150, 250, 350], "pressures_Pa": {"precursor": 10, "inhibitor": 100, "co-reactant": 100}}, "surfaces": {"Cu(111)": {"is": "bare Cu(111)", "work_function_eV": {"r²SCAN+rVV10": 4.93}}, "SiOCH": {"is": "methylated amorphous SiO₂ (a model of SiOCH), with 2.8 Si–CH₃ and 1.4 OH per nm²", "note": "This is one patch of 1.5 nm² of one glass, whose sites differ from each other and from other patches'. It has strained small rings, and hollows about 5 Å deep. Its methyls are all on top, where a real low-k film also has them inside, and often pores.", "slab's_band_edges_from_the_vacuum_eV": {"r²SCAN+rVV10": {"highest_filled": -7.73, "lowest_empty": -1.43}, "HSE06-D3(BJ)": {"highest_filled": -8.57, "lowest_empty": -1.24}}}}, "precursor_on_the_clean_surfaces": {"Cu(111)": {"cell": "0.88 nm², 64 atoms before the gas, 4×4 k-points and 540 eV", "whole_molecule": {"held_by": "9 bonds between its O and the face's Cu and 1 bond between its Ru and the face's Cu", "shortest_distances_Å": {"its O to the face's Cu": 1.97, "its Ru to the face's Cu": 2.66}, "its_most_stretched_bond": "Ru–O, by 14%", "bader_charge_of_the_bound_molecule_e": -1.94, "binding_energy_eV": {"r²SCAN+rVV10": -3.62, "rev-vdW-DF2": -2.58, "optB88-vdW": -2.7, "spread": "1.04 eV (29%)"}, "vibrations": "calculated", "desorption": {"log10_prefactor_per_second_at_250_C": 16.9, "log10_rate_constant_per_second": {"r²SCAN+rVV10": [-25.5, -17.4, -11.9], "rev-vdW-DF2": [-13.1, -7.3, -3.5], "optB88-vdW": [-14.5, -8.4, -4.4], "spread": [12.4, 10.1, 8.4]}}}, "fastest_reaction_by_r²SCAN+rVV10_at_250_C": {"equation": "RuO₄ → RuO₃* + O*", "doubts": ["Some of these results are doubtful; see the notes after them."], "sort": "scission of its Ru–O bond", "lengths_at_its_top_Å": {"Ru–O, parting": 2.71}, "bader_charge_of_the_gas's_atoms_at_its_end_e": -2.28, "reaction_energy_eV": {"r²SCAN+rVV10": -3.31, "rev-vdW-DF2": -2.19, "optB88-vdW": -2.28, "spread": "1.12 eV (34%)"}, "vibrations": "calculated", "log10_prefactor_per_second_at_250_C": 13.0, "notes_on_the_results": {"doubts": ["By r²SCAN+rVV10 at 250 °C its product mostly falls back, so its rate rests on the assumed further step, and would be higher if that is quicker, as when its parts move apart on the metal or one of them desorbs.", "One of its bonds parts where no saddle was located, so its saddle is that of another stage.", "Its reaction energy is that of a lower form of the product, to which no way was calculated."]}}}, "SiOCH": {"cell": "1.45 nm², 109 atoms before the gas, 1×1 k-points and 540 eV", "doubts": ["Some of these results are doubtful; see the notes after them."], "whole_molecule": {"held_by": "1 hydrogen bond between its O and the face's H", "shortest_distances_Å": {"its O to the face's H": 2.04}, "bader_charge_of_the_bound_molecule_e": -0.03, "binding_energy_eV": {"r²SCAN+rVV10": -0.6, "rev-vdW-DF2": -0.48, "optB88-vdW": -0.69, "HSE06-D3(BJ)": -0.7, "ωB97M-V": -0.58, "spread": "0.22 eV (37%)"}, "vibrations": "calculated", "desorption": {"log10_prefactor_per_second_at_250_C": 15.4, "log10_rate_constant_per_second": {"r²SCAN+rVV10": [9.5, 10.7, 11.4], "rev-vdW-DF2": [11.0, 11.9, 12.5], "optB88-vdW": [8.5, 9.8, 10.7], "HSE06-D3(BJ)": [8.4, 9.8, 10.6], "ωB97M-V": [9.8, 10.9, 11.6], "spread": [2.6, 2.1, 1.9]}}}, "fastest_reaction_by_r²SCAN+rVV10_at_250_C": {"equation": "C–H* + RuO₄ → C–(RuO₄·H)*", "doubts": ["Some of these results are doubtful; see the notes after them."], "sort": "addition of the face's C–H to two of its oxo ligands", "lengths_at_its_top_Å": {"C–H, parting": 1.49, "H–O, forming": 1.12, "O–C, forming": 2.27}, "bader_charge_of_the_gas's_atoms_at_its_end_e": -1.21, "reaction_energy_eV": {"r²SCAN+rVV10": -1.36, "rev-vdW-DF2": -1.07, "optB88-vdW": -1.23, "HSE06-D3(BJ)": -2.16, "ωB97M-V": -2.54, "spread": "1.47 eV (108%)"}, "vibrations": "calculated", "log10_prefactor_per_second_at_250_C": 11.5, "notes_on_the_results": {"doubts": ["Its reaction energy is that of a lower form of the product, to which no way was calculated."]}}, "other_reactions": [{"equation": "O–H* + RuO₄ → O–RuO₃(OH)*", "r²SCAN+rVV10": {"reaction_energy_eV": 0.54}, "notes_on_the_results": {"doubts": ["At 250 °C its product mostly falls back."]}}], "notes_on_the_results": {"doubts": ["The search for poses also met a reacted state at about -1.7 eV in r²SCAN+rVV10, below the bound molecule and every product on the surface that is given. No path to it is given, so the molecule may be held more firmly than these values and rates suggest."]}}}, "inhibitor_on_the_clean_surfaces": {"Cu(111)": {"cell": "0.88 nm², 64 atoms before the gas, 4×4 k-points and 510 eV", "doubts": ["Some of these results are doubtful; see the notes after them."], "whole_molecule": {"held_by": "1 bond between its S and the face's Cu", "shortest_distances_Å": {"its S to the face's Cu": 2.31}, "bader_charge_of_the_bound_molecule_e": 0.02, "binding_energy_eV": {"r²SCAN+rVV10": -1.39, "rev-vdW-DF2": -1.09, "optB88-vdW": -1.22, "spread": "0.30 eV (22%)"}, "vibrations": "calculated", "desorption": {"log10_prefactor_per_second_at_250_C": 18.1, "log10_rate_constant_per_second": {"r²SCAN+rVV10": [2.3, 5.3, 7.4], "rev-vdW-DF2": [5.8, 8.2, 9.8], "optB88-vdW": [4.3, 6.9, 8.7], "spread": [3.5, 2.9, 2.4]}}}, "fastest_reaction_by_r²SCAN+rVV10_at_250_C": {"equation": "HexSH → C₆H₁₃S* + H*, by S–H scission", "doubts": ["Some of these results are doubtful; see the notes after them."], "sort": "scission of its S–H bond", "lengths_at_its_top_Å": {"S–H, parting": 1.67}, "bader_charge_of_the_gas's_atoms_at_its_end_e": -0.72, "reaction_energy_eV": {"r²SCAN+rVV10": -2.18, "rev-vdW-DF2": -1.62, "optB88-vdW": -1.67, "spread": "0.56 eV (26%)"}, "vibrations": "calculated", "log10_prefactor_per_second_at_250_C": 13.3, "notes_on_the_results": {"doubts": ["Its reaction energy is that of a lower form of the product, to which no way was calculated."]}}, "other_reactions": [{"equation": "HexSH → SH* + C₆H₁₃*", "doubts": ["Some of these results are doubtful; see the notes after them."], "r²SCAN+rVV10": {"reaction_energy_eV": -1.58}, "notes_on_the_results": {"doubts": ["At 250 °C its product mostly falls back.", "On its path the molecule comes near its periodic image, so the values include that contact."]}}], "notes_on_the_results": {"doubts": ["The bound molecule comes within 2.5 Å of its periodic image, so its energy includes that contact."]}}, "SiOCH": {"cell": "1.45 nm², 109 atoms before the gas, 1×1 k-points and 540 eV", "whole_molecule": {"held_by": "1 hydrogen bond between its S and the face's H", "shortest_distances_Å": {"its S to the face's H": 2.24}, "bader_charge_of_the_bound_molecule_e": 0.05, "binding_energy_eV": {"r²SCAN+rVV10": -0.87, "rev-vdW-DF2": -0.82, "optB88-vdW": -1.12, "HSE06-D3(BJ)": -0.99, "ωB97M-V": -0.92, "spread": "0.30 eV (34%)"}, "vibrations": "calculated", "desorption": {"log10_prefactor_per_second_at_250_C": 17.7, "log10_rate_constant_per_second": {"r²SCAN+rVV10": [8.7, 10.4, 11.6], "rev-vdW-DF2": [9.3, 11.0, 12.0], "optB88-vdW": [5.7, 8.0, 9.5], "HSE06-D3(BJ)": [7.3, 9.3, 10.6], "ωB97M-V": [8.1, 9.9, 11.2], "spread": [3.6, 3.0, 2.5]}}}, "fastest_reaction_by_r²SCAN+rVV10_at_250_C": {"equation": "OH* + HexSH → C₆H₁₃S* + H₂O", "sort": "condensation of its S–H with the face's O–H group", "lengths_at_its_top_Å": {"S–H, parting": 1.77, "Si–O, parting": 1.81, "H–O, forming": 1.11, "Si–S, forming": 2.39}, "reaction_energy_with_the_by_product_in_the_gas_eV": {"r²SCAN+rVV10": 0.29, "rev-vdW-DF2": 0.25, "optB88-vdW": 0.12, "HSE06-D3(BJ)": 0.11, "ωB97M-V": 0.24, "spread": "0.18 eV (62%)"}, "the_same_with_the_product_settled_to_a_lower_form_which_the_rates_do_not_use_eV": {"r²SCAN+rVV10": 0.06, "rev-vdW-DF2": 0.02, "optB88-vdW": -0.19, "HSE06-D3(BJ)": -0.16, "ωB97M-V": -0.03, "spread": "0.25 eV"}, "desorption_barrier_of_the_by_product_eV": {"r²SCAN+rVV10": 0.37, "rev-vdW-DF2": 0.33, "optB88-vdW": 0.4, "HSE06-D3(BJ)": 0.35, "ωB97M-V": 0.34, "spread": "0.07 eV (19%)"}, "vibrations": "calculated", "log10_prefactor_per_second_at_250_C": 11.9}, "other_reactions": [{"equation": "HexSH → C₆H₁₃S* + H*, by S–H scission, opening one of the face's Si–O bonds", "r²SCAN+rVV10": {"reaction_energy_eV": 0.94}, "notes_on_the_results": {"doubts": ["At 250 °C its product mostly falls back."]}}]}}, "inhibitor_layers": {"Cu(111)": {"form": "a layer of C₆H₁₃S from HexSH, held by S–Cu bonds (HexSH → C₆H₁₃S* + ½ H₂)", "molecules_in_the_cell": 9, "molecules_per_nm2": 6.1, "height_Å": 10.5, "bonds_to_the_face": {"S–Cu": {"for_each_molecule": 3.0, "mean_Å": 2.31}}, "share_of_the_face_hidden_from_above": 0.98, "widest_opening_from_above_Å": 0.4, "widest_opening_with_one_missing_Å": 2.4, "energy_of_adding_the_first_eV": {"r²SCAN+rVV10": -1.84, "rev-vdW-DF2": -1.42, "optB88-vdW": -1.51, "spread": "0.42 eV (23%)"}, "loss_by_heat": {"equation": "C₆H₁₃S* → C₆H₁₃* + S*", "doubts": ["Some of these results are doubtful; see the notes after them."], "reaction_energy_eV": {"r²SCAN+rVV10": 1.42, "rev-vdW-DF2": 1.31, "optB88-vdW": 1.26, "spread": "0.16 eV (11%)"}, "vibrations": "calculated and estimated", "log10_rate_of_crossing_its_top_per_molecule_per_second": {"r²SCAN+rVV10": [-5.2, -1.7, 0.7], "rev-vdW-DF2": [-3.7, -0.5, 1.7], "optB88-vdW": [-3.3, -0.2, 1.9], "spread": [1.9, 1.5, 1.2]}, "notes_on_the_results": {"doubts": ["By r²SCAN+rVV10 at 250 °C its product mostly falls back, so its rate of crossing is an upper limit on its decomposing by this path.", "In C₆H₁₃S* → C₆H₁₃* + S* nothing was followed to the gas. Its products lie where the path ended, which may be far above their lowest places. So the molecule may decompose nearly as fast as it crosses that top."]}}, "loss_by_H₂": {"equation": "C₆H₁₃S* + H₂ → HexSH + H*", "reaction_energy_with_the_by_product_in_the_gas_eV": {"r²SCAN+rVV10": 1.86, "rev-vdW-DF2": 1.64, "optB88-vdW": 2.0, "spread": "0.36 eV (19%)"}, "vibrations": "calculated", "log10_rate_per_molecule_per_second": {"r²SCAN+rVV10": [-11.8, -7.8, -5.6], "rev-vdW-DF2": [-9.9, -7.2, -5.4], "optB88-vdW": [-13.5, -9.0, -6.2], "spread": [3.6, 1.8, 0.8]}, "notes_on_the_results": {"doubts": ["This is of H₂'s binding. No bound state of the whole molecule was found."]}}}, "SiOCH": {"no_layer": "No layer was built, since by r²SCAN+rVV10 the whole molecule leaves within a second even at 100 °C, and no reaction that was found would leave a lasting product within an hour at 1 kPa and up to 400 °C."}}, "precursor_on_a_full_layer": {"Cu(111)": {"note": "These take the layer as given, though r²SCAN+rVV10 doesn't show it to stay at 350 °C.", "cell": "1.48 nm², with 288 atoms in the slab and its layer, 2×2 k-points and a cutoff of 540 eV", "not_searched": ["The products of scission of its Ru–O bond didn't keep their bonds as DFT relaxed them."], "whole_molecule": {"held_by": "no bond or hydrogen bond, going by distances", "shortest_distances_Å": {"its O to an inhibitor's H": 2.5}, "height_of_its_Ru_above_the_undisturbed_layer's_highest_heavy_atom_Å": 3.1, "bader_charge_of_the_bound_molecule_e": -0.39, "binding_energy_eV": {"r²SCAN+rVV10": -0.8, "rev-vdW-DF2": -0.67, "optB88-vdW": -0.78, "spread": "0.13 eV (16%)"}, "vibrations": "estimated", "desorption": {"log10_prefactor_per_second_at_250_C": 15.4, "log10_rate_constant_per_second": {"r²SCAN+rVV10": [8.8, 9.8], "rev-vdW-DF2": [8.7, 10.0, 10.9], "optB88-vdW": [7.4, 9.0, 10.0]}}}}}, "precursor_on_a_layer_with_one_molecule_missing": {"Cu(111)": {"note": "These take the layer as given, though r²SCAN+rVV10 doesn't show it to stay at 350 °C.", "cell": "1.48 nm², with 268 atoms in the slab and its layer, 2×2 k-points and a cutoff of 540 eV", "whole_molecule": {"held_by": "bonding of its O to the face's Cu", "shortest_distances_Å": {"its O to the face's Cu": 1.91}, "height_of_its_Ru_above_the_undisturbed_layer's_highest_heavy_atom_Å": -6.6, "bader_charge_of_the_bound_molecule_e": -1.52, "binding_energy_eV": {"r²SCAN+rVV10": -3.16, "rev-vdW-DF2": -2.33, "optB88-vdW": -2.54, "spread": "0.83 eV (26%)"}, "vibrations": "estimated", "desorption": {"log10_prefactor_per_second_at_250_C": 17.0, "log10_rate_constant_per_second": {"r²SCAN+rVV10": [-20.5, -13.3, -8.4], "rev-vdW-DF2": [-10.6, -5.3, -1.7], "optB88-vdW": [-13.1, -7.3, -3.4], "spread": [9.9, 8.0, 6.7]}}}, "reactions": "No further reaction was searched, since in the learned potential the precursor reacts freely with the face itself. The products of scission of its Ru–O bond didn't keep their bonds as DFT relaxed them."}}, "comparison": {"about": "These are calculated steps on ideal slabs, and no forecast of whether or where a film grows, even where the methods agree. A rule that we built on such steps called 22 of 50 published cases of selective deposition rightly (44%), where always saying “no selectivity” gets 25. What follows comes from the same states as the rates above. The precursor's uptake is how often an empty site gains it for at least a second. Where the bound molecule stays that long, every collision is assumed to count, less any that a calculated saddle before that state turns back. Otherwise it's the collisions times the chance of its likeliest reaction that leaves its central atom there. It has a range where a product can fall back or carry that atom off, or where the whole molecule, if it ignored its neighbours, would fill most sites but leaves within a second, as the further step that uses that state up takes a second or no time. Where r²SCAN+rVV10 has a by-product leave within that second, its calculated exit is the further step, and gives no range. By our own criterion the inhibitor stays where a lone molecule takes the layer's form within 100 s at 100 Pa, and then can't return to the gas within a second. A form that loses an H to a metal, or an acidic one to a bare metallic nitride's N or a metal's adsorbed O (whose hop to the metal is assumed), stays instead unless it's over 0.2 eV uphill in free energy, with that H adsorbed or gone as H₂ at 0.1 Pa, and always where we lack the H's energy. The layer is then taken to be complete, unless heat removes one of its molecules, or takes one over the top of a scission on a metal (other than a β hydrogen's), within a second, which may only thin it, and the precursor then has no rate. Nor has it where a form that wouldn't last crosses such a top, or loses one of two fragments other than H, sooner than it returns to the gas. Otherwise, where no form stays the surface is taken to be clean, though a few molecules may still break there, and where only another form does, whose layer wasn't calculated, the precursor has no rate. A layer is full by our own cut-off on what a further molecule gains, and a missing molecule's site is as it was before the inhibitor came. Further bonds, cross-links and reactions of a molecule's leftover ligands are left out, and only a few sorts of loss were searched. A form that has given off a by-product is assumed not to return, though on a hydroxylated oxide it might, by taking a neighbouring OH's proton.", "the_inhibitor's_fate": {"Cu(111)": {"r²SCAN+rVV10": ["stays", "stays unless it decomposes", "may decompose"], "rev-vdW-DF2": ["stays", "stays unless it decomposes", "may decompose"], "optB88-vdW": ["stays", "stays unless it decomposes", "may decompose"]}, "SiOCH": {"r²SCAN+rVV10": ["reacts too slowly to stay", "reacts too slowly to stay", "reacts too slowly to stay"], "rev-vdW-DF2": ["reacts too slowly to stay", "reacts too slowly to stay", "reacts too slowly to stay"], "optB88-vdW": ["reacts too slowly to stay", "reacts too slowly to stay", "reacts too slowly to stay"], "HSE06-D3(BJ)": ["reacts too slowly to stay", "reacts too slowly to stay", "reacts too slowly to stay"], "ωB97M-V": ["reacts too slowly to stay", "reacts too slowly to stay", "reacts too slowly to stay"]}}, "log10_of_the_precursor's_uptake_on_Cu(111)_over_that_on_SiOCH": {"without the inhibitor": {"r²SCAN+rVV10": [13.2, 11.5, 10.2], "rev-vdW-DF2": [13.8, 11.9, 10.6], "optB88-vdW": [12.0, 10.5, 9.5], "spread": [1.8, 1.4, 1.1]}}, "at_250_C": {"the inhibitor": "By r²SCAN+rVV10, on Cu(111) the inhibitor stays unless it decomposes, and on SiOCH it reacts too slowly to stay. On Cu(111) heat breaks up a better-held molecule of the layer in very roughly 10^2 s (C₆H₁₃S* → C₆H₁₃* + S*, +1.4 eV), though its fragments lie so high, where its path ended, that they would nearly always rejoin. What that leaves can differ from the calculated gap. On Cu(111) no path was found for a loss by heat (C₆H₁₃S* → C₆H₁₂ + SH*), but its energy is only +1.8 eV, so heat may thin the layer.", "without the inhibitor": "By r²SCAN+rVV10, on Cu(111) the precursor binds by 3.6 eV and stays, and is assumed to be taken up at every collision, which is an upper limit, as any barrier on its way in is left out. On SiOCH the precursor is taken up by reacting (C–H* + RuO₄ → C–(RuO₄·H)*), at about 10^-7 s⁻¹. On SiOCH a reaction whose path wasn't found could be faster. Its calculated uptake is at least tenfold faster on Cu(111) by all 3 methods."}}, "run_times": {"about": "Measured hours of all the calculations that this pair draws on, most of which other records share. A card is a GPU.", "programs": ["dft", "dft", "PET-MAD-S 1.6.0", "simple-dftd3 1.7"], "r²SCAN+rVV10": {"core_hours": 1937.54}, "rev-vdW-DF2": {"core_hours": 313.14}, "optB88-vdW": {"core_hours": 253.23}, "HSE06-D3(BJ)": {"core_hours": 0.89, "card_hours": 0.1}, "ωB97M-V": {"core_hours": 4.12, "card_hours": 0.19}, "searches, and other runs": {"core_hours": 706.14, "card_hours": 0.21}}}